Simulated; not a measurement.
{"formula": "Pt3Sb", "space_group": "I4/mmm", "property": "surface energy and work function", "of": {"face": "(1 0 1)", "terminations": ["Pt, with Pt at 0.44 Å and Pt at 0.87 Å beneath it as cut", "Pt, with Sb at 0.44 Å beneath it as cut"]}, "method": {"name": "r²SCAN on a slab", "program": "dft", "known_error": "In our r²SCAN tests, work functions were 0.2 eV too low on average and up to 0.7 (37 faces of 16 crystals), and five elements' mean surface energies within 21% of measurement; compounds' are untested."}, "notes": ["The surface stress is rough: in our test on one face of a metal, it went from 0.8 to 1.9 N/m with the mesh and the thickness.", "The cut breaks 28.6 Pt–Pt (2.78 to 3.07 Å) and 22.9 Pt–Sb (2.79 to 3.06 Å) bonds per nm², for the two new faces together.", "The slab's two sides differ, so its energy and stress are their means, and any pair of numbers is in the order of the terminations.", "The slab is bare and stoichiometric. A learned potential (PET-OMat) chose its cut and starting positions, from which r²SCAN relaxed it, with its middle held. A reconstruction may have been missed, and no other thickness was tried.", "The values leave out spin–orbit coupling."], "caution": "Some of these results are doubtful; see the notes after them.", "structure": {"cell": {"a": 3.951, "c": 17.229}, "sites": [["Pt", "4c", 0, 0.5, 0], ["Pt", "4d", 0, 0.5, 0.25], ["Pt", "4e", 0, 0, 0.1135], ["Sb", "4e", 0, 0, 0.3641]], "relaxed_in": "r²SCAN", "starting_structure": "a calculated one from the Materials Project", "slab": {"atoms": 24, "thickness_A": 11.6, "surface_cell": {"a": 3.95, "b": 9.06, "gamma": 102.6}}}, "values": {"mean_surface_energy_J_per_m2": 1.31, "work_function_eV": [5.05, 4.75], "mean_tensile_surface_stress_averaged_over_directions_N_per_m": 2.0, "outer_atoms_move_out_from_slab_middle_A": [{"Pt": -0.23}, {"Pt": -0.2}]}, "ground_state": {"method": "r²SCAN", "program": "dft", "energy_above_hull_meV_per_atom": 79, "magnetic_order": "none"}, "notes_on_the_results": {"notes": ["Relaxing forms new Pt–Pt bonds of 2.83 Å in place of severed ones.", "It moves Sb atoms by up to 1.6 Å, so the values are of a face that has rearranged, and may no longer end as it was cut.", "Another cut of this face gives 1.37 J/m², as the mean of its two sides.", "The remaining notes are on the crystal's structure and ground state.", "Spin–orbit coupling takes the ground state's density of states at the Fermi level from 0.13 to 0.18 per eV per atom."]}, "run_times": {"this_property": ["The learned potential PET-OMat, first guess at the structure, which DFT may not use (8 atoms): 9 s on 4 vCPUs (Intel Xeon).", "The learned potential PET-OMat, screening and relaxations of candidate slabs, 4 runs (at most 112 atoms): from 38 s (1 face) to 6.0 min (14 faces) on 16 vCPUs, summing to 9.7 min.", "r²SCAN relaxation in a fixed cell, 4 runs (cell with vacuum): from 40 s (32 atoms, 49 k-points, 4 steps) to 2.9 min (48 atoms, 20 k-points, 8 steps) on 16 vCPUs (AMD EPYC), summing to 6.5 min.", "r²SCAN single point, 5 runs: from 47 s (32 atoms, 100 k-points, cell with vacuum) to 2.9 min (48 atoms, 42 k-points, cell with vacuum) on 16 vCPUs, summing to 7.3 min.", "r²SCAN single point (8 atoms, 1,428 k-points): 1.9 min on 4 vCPUs (AMD EPYC).", "r²SCAN single point (8 atoms, 1,500 k-points): 1.8 min on 4 vCPUs (AMD EPYC).", "r²SCAN single point, 2 runs: 33 s (16 atoms, 800 k-points) and 52 s (32 atoms, 60 k-points, cell with vacuum) on 16 vCPUs (AMD EPYC).", "r²SCAN relaxation in a fixed cell (32 atoms, 28 k-points, cell with vacuum, 7 steps): 61 s on 16 vCPUs (AMD EPYC).", "Together these used 7.2 vCPU-hours.", "These runs were for 5 cuts of its faces together."]}}